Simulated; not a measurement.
{"series": "Knocking H, kicked with any ligands of its own, off bare Si(100), with buckled dimers (p(2×2)), along the normal, after a modification (added HCl)", "what_changes": "the coverage, and with it the site", "about": "These values are gathered from the members' own records, and the series may have further members that aren't given here. A pair of members is compared in the methods that have both. The methods disagree on it if two put it in opposite orders, each by more than any stated margin, and it's otherwise too close to tell if one is within that margin. Signs are counted likewise. A percentage is null where the mean size is within the margin. Agreement between methods doesn't show that they're right.", "quantities": [{"quantity": "the least kick that takes it off, in eV", "methods_and_checks": ["Molecular dynamics in r²SCAN in VASP, on few k-points, with each threshold found to within 3%. Where surfaces are compared, each has one site, chosen for its few bonds to the host, and beside a foreign atom if any is. It needn't be the easiest site. A group's atoms all get the same velocity, and the threshold for a recoil of just one of them could be quite different. A sample was searched again in other functionals. Three thresholds in r²SCAN were checked against electron-beam damage. A threshold's largest part is the energy to free an atom, which was checked by 24 elements' cohesive energies, without zero-point or spin–orbit terms. In r²SCAN those are a mean of 0.36 eV (6%) off, and the differences between elements 0.51 eV (25%), of which 94% have the right sign. The three thresholds meet the marks that were set beforehand, but those differences miss theirs, of 20%, so a comparison between elemental solids is rough."], "members": [{"member": "1 in the cell, or 0.8 per nm²: H from atom 73, with 1 bond to Si", "r²SCAN": 3.59}, {"member": "2 in the cell, or 1.7 per nm²: H from atom 73, with 1 bond to Si", "r²SCAN": 3.61}, {"member": "4 in the cell, or 3.4 per nm²: H from atom 75, with 1 bond to Si", "r²SCAN": 3.62}, {"member": "6 in the cell, or 5.1 per nm²: H from atom 81, with 1 bond to Si", "r²SCAN": 3.83}, {"member": "8 in the cell, or 6.8 per nm²: H from atom 58, with 1 bond to Si", "r²SCAN": 3.79}]}, {"quantity": "the frozen removal energy, in eV", "methods_and_checks": ["In VASP, on few k-points. The energy to take the kicked atoms far away with every atom frozen, theirs and the slab's, as single points on the r²SCAN structure. The slab and the free atoms are each neutral, and each the lowest that a few starting spins led to. The other methods start from r²SCAN's electronic states, and only rVV10 has long-range dispersion. Nothing relaxes, so it's more than a desorption energy. It can't be measured."], "members": [{"member": "1 in the cell, or 0.8 per nm²: H from atom 73, with 1 bond to Si", "r²SCAN": 3.48, "r²SCAN+rVV10": 3.49, "PBEsol": 3.47, "RPBE": 3.32, "HSE06": 3.47}, {"member": "2 in the cell, or 1.7 per nm²: H from atom 73, with 1 bond to Si", "r²SCAN": 3.5, "r²SCAN+rVV10": 3.52, "PBEsol": 3.5, "RPBE": 3.34, "HSE06": 3.49}, {"member": "4 in the cell, or 3.4 per nm²: H from atom 75, with 1 bond to Si", "r²SCAN": 3.52, "r²SCAN+rVV10": 3.53, "PBEsol": 3.52, "RPBE": 3.36, "HSE06": 3.5}, {"member": "6 in the cell, or 5.1 per nm²: H from atom 81, with 1 bond to Si", "r²SCAN": 3.6, "r²SCAN+rVV10": 3.61, "PBEsol": 3.63, "RPBE": 3.43, "HSE06": 3.59}, {"member": "8 in the cell, or 6.8 per nm²: H from atom 58, with 1 bond to Si", "r²SCAN": 3.45, "r²SCAN+rVV10": 3.47, "PBEsol": 3.46, "RPBE": 3.26, "HSE06": 3.44}], "agreement": {"margin": 0.1, "all methods": {"on_each_member's_sign": {"agree": 5, "disagree": 0}, "on_each_pair's_order": {"agree": 2, "disagree": 0, "too_close_to_tell": 8}}, "r²SCAN+rVV10 against r²SCAN": {"on_each_member's_sign": {"agree": 5, "disagree": 0}, "on_each_pair's_order": {"agree": 2, "disagree": 0, "too_close_to_tell": 8}, "mean_difference": 0.014, "mean_absolute_difference_as_percent_of_the_mean_size": 0.4, "mean_absolute_difference_in_changes_between_members_as_percent_of_their_mean_size": null}, "PBEsol against r²SCAN": {"on_each_member's_sign": {"agree": 5, "disagree": 0}, "on_each_pair's_order": {"agree": 2, "disagree": 0, "too_close_to_tell": 8}, "mean_difference": 0.006, "mean_absolute_difference_as_percent_of_the_mean_size": 0.3, "mean_absolute_difference_in_changes_between_members_as_percent_of_their_mean_size": null}, "RPBE against r²SCAN": {"on_each_member's_sign": {"agree": 5, "disagree": 0}, "on_each_pair's_order": {"agree": 2, "disagree": 0, "too_close_to_tell": 8}, "mean_difference": -0.168, "mean_absolute_difference_as_percent_of_the_mean_size": 4.8, "mean_absolute_difference_in_changes_between_members_as_percent_of_their_mean_size": null}, "HSE06 against r²SCAN": {"on_each_member's_sign": {"agree": 5, "disagree": 0}, "on_each_pair's_order": {"agree": 2, "disagree": 0, "too_close_to_tell": 8}, "mean_difference": -0.012, "mean_absolute_difference_as_percent_of_the_mean_size": 0.3, "mean_absolute_difference_in_changes_between_members_as_percent_of_their_mean_size": null}}}]}